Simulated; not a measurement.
{"formula": "Y3PdSi3", "space_group": "Imm2", "property": "relaxed structure and formation energy", "method": {"name": "r²SCAN", "program": "dft", "known_error": "On alloys and other crystals with few anions or none in our tests, it missed measured formation enthalpies by 0.05 eV per atom and volumes by 1.5% on average. Its competing phases and elements may have used any of our builds. Put on one zero, their energies agreed within 0.13 meV per atom in nine of ten, but about one magnetic run in fifty ended in another state."}, "notes": ["A learned potential took the relaxation's first steps, and DFT finished it. No distortion of lower symmetry was looked for, except any that an order of spins or orbitals brings, so the crystal may be unstable against one.", "The hull is built from a list of measured and predicted phases of these elements, in the same method. Most of those were relaxed by a learned potential and then loosely by DFT, which in a few left the potential's cell as it was.", "In our tests the cohesive energies of 22 transition metals missed by 0.4 eV per atom on average, and a compound carries its elements' errors in proportion.", "The states at the Fermi level are averaged over about 0.1 eV.", "A label such as Y1 counts that element's sites, in the structure's order.", "The formation energy is relative to hcp Y (ferromagnetic in r²SCAN, unlike the real metal; the moments lower that metal by about 40 meV per Y atom), fcc Pd (ferromagnetic in r²SCAN, unlike the real metal; the moments lower that metal by about 10 meV per Pd atom) and diamond Si."], "caution": "Some of these results are doubtful; see the notes after them.", "structure": {"cell": {"a": 3.942, "b": 4.206, "c": 17.928}, "sites": [["Y", "2a", 0, 0, 0], ["Y", "2a", 0, 0, 0.3688], ["Y", "2b", 0, 0.5, 0.6863], ["Pd", "2b", 0, 0.5, 0.1195], ["Si", "2a", 0, 0, 0.5374], ["Si", "2a", 0, 0, 0.8309], ["Si", "2b", 0, 0.5, 0.2496]], "relaxed_in": "r²SCAN", "before_relaxation": {"source": "a guess, made by putting other elements into a known structure and scaling its cell", "space_group": "Imm2", "cell": {"a": 3.962, "b": 4.201, "c": 17.669}, "sites": [["Y", "2a", 0, 0, 0], ["Y", "2a", 0, 0, 0.3663], ["Y", "2b", 0, 0.5, 0.6811], ["Pd", "2b", 0, 0.5, 0.1148], ["Si", "2a", 0, 0, 0.5436], ["Si", "2a", 0, 0, 0.8261], ["Si", "2b", 0, 0.5, 0.2414]]}}, "values": {"formation_energy_eV_per_atom": -0.904, "energy_above_hull_meV_per_atom": 62, "cohesive_energy_eV_per_atom": 5.26, "band_gap_eV": 0.0, "states_at_fermi_level_per_eV_per_atom": 0.62, "unenhanced_sommerfeld_coefficient_mJ_per_K2_per_mol_of_atoms": 1.46, "density_g_per_cm3": 5.11, "volume_Å3_per_atom": 21.23, "magnetic_order": "ferromagnetic", "kind_of_order_is_decided_in_this_method": false, "net_moment_μB_per_formula_unit": 0.52, "dimensions_of_bonding": 3, "is_polar": true, "nearest_neighbours_Å": {"Pd–Si": 2.33, "Si–Si": 2.45, "Y–Si": 2.96}, "neighbours": {"Y1": "5 Si (4 at 2.96 and 1 at 3.03 Å), 2 Pd at 3.00 Å and 4 Y at 3.72 Å", "Y2": "7 Si (4 at 2.96, 2 at 3.00 and 1 at 3.02 Å) and 6 Y (4 at 3.72 and 2 at 3.82 Å)", "Y3": "8 Si (4 at 3.10, 2 at 3.34 and 2 at 3.40 Å) and 4 Pd at 3.12 Å", "Pd": "3 Si (1 at 2.33 and 2 at 2.46 Å) and 6 Y (2 at 3.00 and 4 at 3.12 Å)", "Si1": "2 Pd at 2.46 Å (106° apart) and 7 Y (4 at 2.96, 1 at 3.02 and 2 at 3.40 Å)", "Si2": "2 Si at 2.45 Å (107° apart) and 7 Y (4 at 2.96, 1 at 3.03 and 2 at 3.34 Å)", "Si3": "1 Pd at 2.33 Å, 2 Si at 2.45 Å and 6 Y (2 at 3.00 and 4 at 3.10 Å)"}, "shortest_distances_of_other_pairs_Å": {"Pd–Pd": 3.94}, "lowest_mixture_of_other_formulas": [{"formula": "YSi", "space_group": "Cmcm", "share_of_atoms": 0.571, "formation_energy_eV_per_atom": -0.9, "structure_is_from": "the Materials Project"}, {"formula": "YPdSi", "space_group": "Pmmn", "share_of_atoms": 0.429, "formation_energy_eV_per_atom": -1.052, "structure_is_from": "the Materials Project"}], "energy_above_that_mixture_meV_per_atom": 61}, "notes_on_the_results": {"notes": ["The crystal lies 62 meV per atom above another structure of this formula, one from Alexandria in space group C2/m. That structure has a formation energy of −0.965 eV per atom and 20.5 Å³ per atom, and is listed with 14 atoms in its primitive cell. On its own mesh of k-points, that structure's gap is zero in r²SCAN.", "The magnetic order is undecided, since the lowest states are too close to rank with confidence. DFT often gives a metal weak moments that the real one lacks, so this one's may not be real."]}, "run_times": {"relaxation_and_ground_state": ["The learned potential PET-MAD, first guess at the structure, which DFT may not use (7 atoms): 18 s on 4 vCPUs (AMD EPYC).", "r²SCAN single point, 11 runs (7 atoms): from 8 s (256 k-points, light settings) to 69 s (243 k-points, spin-polarised, light settings) on 4 vCPUs, summing to 5.8 min.", "r²SCAN single point, 4 runs (spin-polarised): from 15 s (14 atoms, 128 k-points, light settings) to 37 s (14 atoms, 144 k-points, light settings) on 16 vCPUs (AMD EPYC), summing to 85 s.", "r²SCAN relaxation, 2 runs (7 atoms, 320 k-points): 7 s (5 steps) and 16 s (spin-polarised, 4 steps) on 16 vCPUs (AMD EPYC).", "r²SCAN single point with band energies (7 atoms, 640 k-points, bands at 282 k-points, spin-polarised): 45 s on 16 vCPUs (AMD EPYC).", "Together these used 65 vCPU-minutes."]}}